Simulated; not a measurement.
{"formula": "NaHSeO4", "space_group": "P2_1/c", "property": "effective masses", "method": {"name": "r²SCAN without spin–orbit coupling or phonons, as the bare bands' conductivity masses, averaged over each edge's carriers at 300 K", "program": "The DFT code and BoltzTraP2 26.3.1", "known_error": "We have no test on bands as narrow as its holes', whose masses depend strongly on the functional, and whose real carriers often hop as small polarons, while in our tests the electrons' masses of 12 semiconductors were 8% off HSE06's."}, "notes": ["A carrier's mass is the harmonic mean over directions.", "The distance to the next band is the least at one k-point, among the states within 0.1 eV of the edge.", "Values are capped at 50 mₑ. A heavier mass is only rough, and the interpolation's noise can make it far too light.", "Coordinates of k are in the reciprocal axes of the conventional cell.", "The remaining notes are on the crystal's structure and ground state.", "The gap in r²SCAN is typically 20 to 30% too narrow, by our tests."], "structure": {"cell": {"a": 5.283, "b": 7.899, "c": 9.34, "beta": 111.83}, "sites": [["Na", "4e", -0.0028, 0.0019, 0.2954], ["H", "4e", 0.3731, 0.0366, 0.1317], ["Se", "4e", 0.4151, 0.7252, 0.5619], ["O", "4e", 0.2294, 0.6086, 0.0484], ["O", "4e", 0.2683, 0.2456, 0.8232], ["O", "4e", 0.2714, 0.5677, 0.6393], ["O", "4e", 0.3808, 0.6552, 0.3907]], "relaxed_in": "r²SCAN", "starting_structure": "a measured one from the Crystallography Open Database"}, "values": {"electron_mass_mₑ": 0.64, "electron_masses_by_direction_mₑ": {"along b": 0.62, "at 15° from the normal to the bc plane": 0.64, "at 15° from c": 0.67}, "electron_density_of_states_mass_mₑ": 0.63, "effective_density_of_conduction_states_at_300_K_per_cm3": 1.3e+19, "conduction_bottom_at": "Γ", "distance_to_the_next_conduction_band_eV": 1.05, "hole_mass_mₑ": 13, "hole_masses_by_direction_mₑ": {"at 2° from c": 6.0, "along b": 21, "at 2° from the normal to the bc plane": "over 50"}, "hole_density_of_states_mass_mₑ": 15, "effective_density_of_valence_states_at_300_K_per_cm3": 1.5e+21, "valence_top_at": "zone-boundary point k = (0.5, 0, 0)", "distance_to_the_next_valence_band_eV": 0.0}, "ground_state": {"method": "r²SCAN", "program": "dft", "energy_above_hull_meV_per_atom": 0, "magnetic_order": "none"}, "notes_on_the_results": {"notes": ["Holes, whose edge lies at the zone-boundary point k = (0.5, 0, 0): 5.97 mₑ at 2° from c, 20.6 along b and 64 at 2° from the normal to the bc plane, with a harmonic mean of 13.0. Their density-of-states mass, with all bands and valleys, is 15.3 mₑ. At the edge's own wavevector, the next band lies 0.14 eV lower. Among the states within 0.1 eV of the edge, that vertical distance falls to zero."]}, "run_times": {"this_property": ["r²SCAN single point with band energies, 5 runs (28 atoms, 24 k-points): from 14 s (bands at 52 k-points) to 24 s (bands at 320 k-points) on 16 vCPUs (AMD EPYC), summing to 1.8 min.", "BoltzTraP2, band interpolation and Boltzmann transport (28 atoms, 11 bands, 451 irreducible k-points): 5 s on 4 vCPUs (Intel Xeon).", "Together these used 29 vCPU-minutes."]}}